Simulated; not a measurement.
{"formula": "Li4TaNb3O12", "space_group": "R3", "property": "surface energy and band edges", "of": {"face": "(0 1 -1 2)", "terminations": ["half a plane of O, with 2 Li at 0.26 Å, 2 O at 0.60 Å and 2 Nb at 1.18 Å beneath it as cut", "half a plane of O, with 2 O at 0.47 Å and TaNb at 0.93 Å beneath it as cut"]}, "method": {"name": "r²SCAN on a slab, with HSE06 for the band edges that are marked so", "program": "dft", "known_error": "We haven't tested such a face's values against measurement."}, "notes": ["The cut leaves half of one plane on each side, and a face that ends in a whole plane can have very different values.", "The cut breaks 12.0 Li–O (2.04 to 2.26 Å), 10.0 Nb–O (1.89 to 2.12 Å) and 2.0 Ta–O (1.89 Å) bonds per nm², for the two new faces together.", "The slab's two sides differ, so its energy and stress are their means, and any pair of numbers is in the order of the terminations.", "The slab is bare and stoichiometric. A learned potential (PET-OMat) chose its cut and starting positions, from which r²SCAN relaxed it, with its middle held. A reconstruction may have been missed.", "The values leave out spin–orbit coupling.", "The remaining notes are on the crystal's structure and ground state.", "In a wide-gap oxide of Ti, V, Nb, Ta, Mo or W, the gap in r²SCAN is typically 0 to 15% below the measured edge of absorption, by our tests."], "caution": "Some of these results are doubtful; see the notes after them.", "values": {"mean_surface_energy_J_per_m2": 1.48, "ionisation_energy_eV": null, "electron_affinity_eV": null, "mean_tensile_surface_stress_averaged_over_directions_N_per_m": -1.1, "outer_atoms_move_out_from_slab_middle_A": [{"O": -0.2}, {"O": 0.47}]}, "structure": {"cell": {"a": 5.137, "c": 27.725}, "sites": [["Li", "3a", 0, 0, 0], ["Li", "3a", 0, 0, 0.248], ["Li", "3a", 0, 0, 0.4984], ["Li", "3a", 0, 0, 0.7486], ["Ta", "3a", 0, 0, 0.3573], ["Nb", "3a", 0, 0, 0.1076], ["Nb", "3a", 0, 0, 0.6077], ["Nb", "3a", 0, 0, 0.8577], ["O", "9b", 0.0099, 0.3783, 0.4732], ["O", "9b", 0.0105, 0.6318, 0.723], ["O", "9b", 0.0101, 0.6316, 0.2232], ["O", "9b", 0.0108, 0.3799, 0.9732]], "relaxed_in": "r²SCAN", "starting_structure": "an ordered model of a disordered alloy, made by putting other elements into a structure from the Materials Project or the Crystallography Open Database and relaxing it with the learned potential PET-OMat", "slab": {"atoms": 200, "thickness_A": 21.2, "surface_cell": {"a": 9.71, "b": 10.27, "gamma": 90.0}}}, "ground_state": {"method": "r²SCAN", "program": "dft", "energy_above_hull_meV_per_atom": 1, "magnetic_order": "none"}, "notes_on_the_results": {"notes": ["Once relaxed, the slab seems to have an electric field inside, which tilts its levels from one face to the other. So its levels are unreliable, and aren't given as values.", "Relaxing moves Li atoms by up to 2.7 Å, so the values are of a face that has rearranged, and may no longer end as it was cut.", "Another cut of this face gives 1.44 J/m², as the mean of its two sides."]}, "run_times": {"this_property": ["The learned potential PET-OMat, first guess at the structure, which DFT may not use (20 atoms): 8 s on 4 vCPUs (AMD EPYC).", "The learned potential PET-OMat, screening and relaxations of candidate slabs, 7 runs: from 10 s (at most 128 atoms) to 15 min (at most 128 atoms, 14 faces) on 16 vCPUs, summing to 38 min.", "r²SCAN single point, 28 runs: from 15 s (40 atoms, 36 k-points) to 9.5 min (200 atoms, 36 k-points, cell with vacuum) on 16 vCPUs (AMD EPYC), summing to 57 min.", "r²SCAN single point, 5 runs (20 atoms): from 17 s (56 k-points) to 29 s (90 k-points) on 4 vCPUs (AMD EPYC), summing to 1.8 min.", "r²SCAN relaxation in a fixed cell, 8 runs (4 k-points, cell with vacuum): from 56 s (100 atoms, 9 steps) to 9.3 min (220 atoms, 21 steps) on 16 vCPUs (AMD EPYC), summing to 24 min.", "r²SCAN single point with band energies, 4 runs (cell with vacuum): from 3.5 min (140 atoms, 9 k-points, bands at 17 k-points) to 5.7 min (220 atoms, 4 k-points, bands at 14 k-points) on 16 vCPUs (AMD EPYC), summing to 17 min.", "r²SCAN single point with band energies (20 atoms, 32 k-points, bands at 1 k-point): 7 s on 4 vCPUs (AMD EPYC).", "HSE06 single point with band energies (20 atoms, 32 k-points, bands at 6 k-points): 30 s on 16 vCPUs (AMD EPYC).", "HSE06 single point, 4 runs (cell with vacuum): from 22 min (100 atoms, 4 k-points) to 77 min (140 atoms, 3 k-points) on 32 vCPUs, summing to 3.2 h.", "Together these used 140 vCPU-hours.", "These runs were for 8 cuts of its faces together."]}}